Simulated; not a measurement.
{"material": "amorphous As₂₇S₇₃", "nominal_atomic_percent": {"As": 27.0, "S": 73.0}, "how_its_cells_were_made": "A learned potential (a NEP) cooled 6 melts of about 100 atoms (starting temperature 1200 K) at 0.7 K/ps, under 0.3 GPa, and another, PET-MAD, annealed them. VASP, in r²SCAN+rVV10 without spin, then relaxed each glass's atoms and volume at 0 K. The melts were cooled under a load, which was chosen to bring six trial glasses near their measured densities. So fast a quench leaves more disorder than a real glass has, and the composition may really crystallise or unmix.", "cells": 6, "density": {"method": "The volume that VASP's r²SCAN+rVV10 gave after the learned potential's quench.", "known_error": "It was about 4% under the measured density in 32 chalcogenide glasses and films.", "g_per_cm3": 2.75}, "thermal_conductivity": {"method": "Calculated by the harmonic theory of Allen and Feldman, in r²SCAN+rVV10 without spin, by our plane-wave PAW DFT code. That relaxed each cell's atoms again at its volume, to 0.003 eV/Å, and found its force constants by perturbation theory, at 300 eV and Γ. They were interpolated to 4×4×4 wavevectors, with the long-ranged forces of the Born charges. Those forces are left out in cells 1, 2, 3 and 5, where the filled and empty levels at that k-point, which may be a defect's, lie within 0.5 eV, and the levels there are smeared by 0.05 eV. A mode's diffusivity sums its couplings to the others by the heat flux, and we gave that sum's delta function a Gaussian's standard deviation of 0.55 to 0.6 meV, which is four spacings of the lower half of the modes. The modes have Bose–Einstein statistics, and the structure is frozen at every temperature. Anharmonicity, the long free paths of sound waves, any electrons' heat and a film's interfaces are left out.", "known_error": "It usually reads low, and it failed its check on changes. For about 35 chalcogenide glasses and films at room temperature, it gave a median of about 0.75 of the measured value, and 0.6 to 1.15 for eight in ten. Most bulk selenides read about 0.7, as did Ge₂Sb₂Te₅, the best-measured film, while one laboratory's films and two Te-rich glasses mostly read high. It followed the changes among bulk Ge–Ga–Se glasses, but among like tellurides it did worse than assuming none. Other temperatures are unchecked, and many such glasses soften or crystallise below 600 K.", "numerical_tests": "In tests on about ten chalcogenide cells, another k-point moved the value at 300 K by up to 4%, and the recommended 500 eV by about 1% at most. Leaving out the Born charges' forces lowered it by 2 to 6%. VASP's force constants, with our own sum, gave 7% more in one cell. Twice the atoms moved GeSe₂'s by −1 ± 3%.", "cautions": ["Some of these results are doubtful; see the notes after them."], "at_300_k_w_per_m_k": 0.175, "its_standard_error_over_the_cells": 0.006, "by_cell_at_300_k_w_per_m_k": {"1": 0.162, "2": 0.175, "3": 0.189, "4": 0.168, "5": 0.163, "6": 0.194}, "thermal_diffusivity_at_300_k_mm2_per_s": 0.125, "by_temperature_w_per_m_k": {"100 K": 0.15, "150 K": 0.163, "200 K": 0.169, "250 K": 0.173, "300 K": 0.175, "400 K": 0.177, "500 K": 0.178, "600 K": 0.179}, "notes_on_the_results": {"cautions": ["In cells 3 and 6, some interpolated modes away from Γ are imaginary, and are left out."]}}, "minimum_thermal_conductivity": {"method": "Cahill and Pohl's formula, for comparison, with the speeds of sound from Voigt's averages of VASP's r²SCAN+rVV10 elastic constants. For those a learned potential proposed how the ions follow a strain.", "known_error": "It reads high. For about 35 chalcogenides, the value at 300 K was a median 1.3 times the measured one, and 1.1 to 2.1 for eight in ten. Such cells' Young's moduli average about 14% under the measured ones, so the speeds are probably a little low.", "longitudinal_and_transverse_speeds_km_per_s": [2.58, 1.38], "at_300_k_w_per_m_k": 0.33, "at_high_temperature_w_per_m_k": 0.34}, "thermodynamics": {"method": "Our harmonic sums over the same r²SCAN+rVV10 modes of our DFT code, at constant volume.", "known_error": "They weren't checked against measurements. They leave out anharmonicity, expansion, the glass transition and the configurational entropy.", "heat_capacity_j_per_g_k": {"100 K": 0.313, "150 K": 0.4, "200 K": 0.455, "250 K": 0.489, "300 K": 0.511, "400 K": 0.535, "500 K": 0.547, "600 K": 0.554}, "vibrational_entropy_at_300_k_j_per_k_and_mole_of_atoms": 33.6, "zero_point_energy_mev_per_atom": 39.3}, "vibrations": {"method": "Our sums over the same harmonic r²SCAN+rVV10 modes and Allen–Feldman diffusivities of our DFT code, with the cells pooled. A participation ratio is 1 where all atoms share a mode's energy equally.", "known_error": "They weren't checked against measurements. In four cells of various glasses, VASP's wavenumbers agreed within about 5 cm⁻¹ (root mean square). So small a cell describes the lowest band poorly, and overstates a localised mode's participation ratio.", "columns": ["per cent of the modes", "their mean diffusivity in mm²/s", "per cent of the conductivity at 300 K", "their mean participation ratio at Γ", "per cent of the infrared intensity at Γ, by the Born charges of cells 4 and 6"], "by_wavenumber_per_cm": {"0 to 50": [11.6, 0.367, 38.1, 0.46, 0.4], "50 to 100": [17.8, 0.205, 32.4, 0.45, 1.7], "100 to 150": [14.3, 0.121, 15.1, 0.38, 3.4], "150 to 200": [12.4, 0.061, 6.4, 0.24, 5.1], "200 to 250": [5.9, 0.015, 0.7, 0.1, 2.8], "250 to 300": [4.5, 0.034, 1.2, 0.1, 29.1], "300 to 350": [12.3, 0.043, 3.9, 0.15, 37.9], "350 to 400": [11.1, 0.026, 2.0, 0.13, 13.8], "400 to 450": [2.9, 0.004, 0.1, 0.04, 3.0], "450 to 500": [5.9, 0.003, 0.1, 0.04, 2.4], "500 to 550": [0.9, 0.001, 0.0, 0.03, 0.3], "550 to 600": [0.2, 0.0, 0.0, 0.02, 0.0], "600 to 650": [0.1, 0.0, 0.0, 0.02, 0.0]}}, "run_times": ["r²SCAN+rVV10 relaxation, perturbation theory and Allen–Feldman sums in our DFT code, 4 runs (97 to 103 atoms): 481 to 743 s each on 16 vCPUs (AMD EPYC, Intel Xeon).", "r²SCAN+rVV10 relaxation, perturbation theory with a field and Allen–Feldman sums in our DFT code, 2 runs (103 atoms): 493 to 582 s each on 16 vCPUs (AMD EPYC)."]}